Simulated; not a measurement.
{"material": "amorphous C₆₁N₂₂Si₁₇ at 3.055 g/cm³", "family": "covalent amorphous films", "design": {"base": "C", "second": "N", "second_percent": 22, "third": "Si", "third_percent": 17, "fourth": null, "fourth_percent": 0, "packing": 94}, "nominal_atomic_percent": {"C": 61.0, "N": 22.0, "Si": 17.0}, "method": "One cell of this glass, which learned potentials quenched from the melt and DFT then relaxed. One cell's values scatter about the glass's. Springs hindered gas molecules from forming while it was hot, and where there is Si they also hinder any O from bonding to C or H. The density is an input. So fast a quench leaves far more dangling bonds than a real film has, and the composition may really crystallise or unmix. VASP then calculated the cells in r²SCAN+rVV10 at one k-point, without spin. A cell counts as relaxed if no force is over 0.15 eV/Å. A learned potential proposes how the ions follow a strain or a field, and directions in which it slides are pinned. That can leave one cell's modulus a fifth too high. The moduli are Voigt's averages, an upper bound. Neighbours are counted within 0.4 Å of the sum of their covalent radii but not across four-membered rings, and their means are over the atoms other than hydrogen. The mean bond length averages each kind of bond's median, and leaves out bonds to hydrogen. The formation energy is from the elements' crystals and molecules, whose runs had their own cutoff and k-meshes, with no correction. The electrons' responses are plain r²SCAN's. The spectrum is of independent electrons on a finer mesh, with the empty bands raised by HSE06's shift. The index is at 633 nm, from ε∞ in a finite field, with that spectrum's dispersion. A defect's absorption can pull a cell's index below √ε∞.", "check_against_measurements": {"summary": "Against measurements on deposited films, at their measured densities, this method's mean error, and its root-mean-square error in a change, were: Young's modulus 15% high and 31% (9 cases, and 4 with no value); index 31% high and 76% (10 cases, and 7 with no value); dielectric constant κ 4% low and 23% (13 cases, and 1 with no value). Over amorphous materials of all sorts, they were 1% high and 2% for 50 bond lengths, and 1% high and 13% for 53 coordination numbers. The index did no better than predicting no change. No formation energy or thermal conductivity was compared.", "properties": {"Young's modulus": {"bar": "missed, with an error in a change of 31%, against a bar of 22% and 143% for predicting no change", "least_change_taken_as_resolved": "37%"}, "dielectric constant κ": {"bar": "missed, with an error in a change of 23%, against a bar of 15% and 40% for predicting no change", "least_change_taken_as_resolved": "27%"}, "mean bond length": {"bar": "missed, with an error in a change of 2.7% among films, against a bar of 2% and 22% for predicting no change", "least_change_taken_as_resolved": "4%"}, "mean coordination number": {"bar": "missed, with an error in a change of 13% (15% among films), against a bar of 10% and 69% for predicting no change", "least_change_taken_as_resolved": "17%"}}, "failed": {"refractive index": "an error in a change of 76%, against a bar of 3.5% and 18% for predicting no change"}}, "caution": "Some of these results are doubtful; see the notes after them.", "atoms_in_the_cell": {"C": 61, "N": 22, "Si": 17}, "density_g_per_cm3": 3.055, "youngs_modulus_gpa": 319.2, "mean_coordination": 3.4, "mean_bond_length_angstrom": 1.579, "formation_energy_ev_per_atom": 0.112, "pressure_gpa": 10.496, "bulk_modulus_gpa": 250.436, "shear_modulus_gpa": 123.954, "hse06_gap_between_levels_at_gamma_ev": 0.58, "failures": ["It gave no response to a field. Its ε∞ was very uneven or far too large, as a level in the gap can make it, and is left out."], "structure_from_the_learned_potential": {"cubic_cell_side_angstrom": 9.38, "positions_angstrom": {"C": [[9.113, 4.391, 4.673], [7.978, 6.083, 0.458], [7.372, 3.082, 2.574], [8.537, 1.116, 2.727], [2.729, 1.295, 4.667], [5.422, 2.8, 5.025], [8.244, 7.758, 6.941], [8.512, 0.938, 8.828], [3.671, 2.931, 8.381], [5.216, 4.454, 7.357], [4.168, 2.998, 5.67], [1.046, 6.383, 5.699], [8.78, 7.804, 8.215], [8.59, 2.469, 2.294], [9.363, 9.114, 8.671], [9.012, 6.703, 9.158], [7.517, 5.346, 6.937], [6.575, 2.042, 3.111], [8.517, 4.524, 7.512], [3.095, 1.658, 8.665], [1.3, 7.725, 1.088], [7.982, 3.573, 4.995], [7.628, 6.618, 6.315], [1.424, 3.698, 7.666], [7.192, 4.418, 2.202], [0.456, 2.198, 5.077], [1.199, 5.141, 0.898], [2.164, 3.699, 4.416], [5.627, 5.561, 9.209], [6.353, 4.585, 6.492], [8.448, 2.255, 5.305], [4.095, 3.53, 6.999], [1.4, 9.344, 8.305], [0.514, 4.701, 7.379], [3.157, 5.477, 8.082], [0.839, 3.5, 4.686], [1.158, 5.932, 6.979], [8.117, 3.308, 8.179], [6.527, 3.827, 5.298], [3.028, 2.655, 4.872], [1.345, 1.101, 4.98], [6.573, 2.024, 0.157], [0.95, 2.388, 7.908], [5.772, 4.102, 8.773], [0.068, 4.475, 1.308], [8.139, 4.993, 1.336], [1.866, 1.345, 8.181], [4.631, 5.803, 7.918], [1.076, 6.45, 0.181], [0.198, 5.835, 4.616], [2.836, 4.095, 7.768], [5.384, 2.02, 3.82], [6.919, 3.196, 8.814], [8.982, 2.184, 8.25], [2.021, 6.444, 8.159], [6.677, 6.498, 0.041], [0.252, 3.16, 1.796], [4.654, 3.284, 0.065], [7.402, 0.885, 0.253], [1.033, 9.051, 0.364], [5.267, 2.024, 0.518]], "N": [[6.105, 5.175, 2.717], [3.824, 8.456, 9.158], [3.776, 6.451, 1.975], [2.591, 4.615, 3.436], [7.696, 1.243, 5.845], [4.496, 6.133, 4.761], [5.087, 7.006, 7.26], [6.458, 7.805, 9.361], [0.166, 0.254, 2.673], [2.632, 7.747, 3.65], [3.105, 8.244, 6.231], [4.058, 3.953, 1.188], [5.561, 0.366, 7.369], [1.508, 2.638, 1.725], [7.04, 6.728, 5.066], [2.986, 0.452, 2.05], [0.784, 9.272, 5.295], [7.263, 0.839, 3.075], [5.091, 9.081, 1.997], [5.433, 8.879, 4.768], [0.105, 6.605, 3.603], [7.572, 7.852, 2.458]], "Si": [[4.089, 0.654, 0.634], [8.488, 9.073, 5.667], [5.97, 0.896, 5.899], [4.264, 0.521, 3.505], [2.661, 8.147, 7.883], [1.839, 7.939, 5.141], [4.587, 7.575, 5.722], [9.309, 7.813, 2.482], [1.43, 0.927, 1.68], [4.916, 5.382, 1.503], [3.066, 8.0, 1.868], [6.694, 8.873, 1.389], [2.475, 4.11, 1.726], [7.086, 8.304, 4.09], [6.035, 5.483, 4.417], [3.283, 6.152, 3.583], [5.309, 8.383, 8.23]]}}, "structure_relaxed_by_dft": {"cubic_cell_side_angstrom": 9.38, "positions_angstrom": {"C": [[9.135, 4.376, 4.63], [7.984, 6.138, 0.515], [7.363, 3.114, 2.594], [8.503, 1.132, 2.69], [2.722, 1.289, 4.736], [5.452, 2.789, 4.983], [8.289, 7.732, 6.937], [8.513, 0.929, 8.82], [3.674, 2.921, 8.366], [5.235, 4.433, 7.341], [4.203, 3.0, 5.631], [1.066, 6.374, 5.664], [8.791, 7.809, 8.213], [8.583, 2.493, 2.315], [9.363, 9.116, 8.689], [9.004, 6.721, 9.189], [7.516, 5.339, 6.962], [6.518, 2.072, 3.009], [8.524, 4.503, 7.531], [3.106, 1.646, 8.65], [1.309, 7.734, 1.101], [8.001, 3.578, 4.992], [7.663, 6.573, 6.332], [1.437, 3.676, 7.63], [7.189, 4.461, 2.221], [0.464, 2.19, 5.075], [1.185, 5.165, 0.913], [2.175, 3.689, 4.387], [5.644, 5.563, 9.172], [6.368, 4.552, 6.495], [8.456, 2.257, 5.318], [4.112, 3.501, 6.975], [1.4, 9.347, 8.323], [0.529, 4.688, 7.36], [3.171, 5.481, 8.072], [0.849, 3.475, 4.649], [1.172, 5.918, 6.962], [8.131, 3.3, 8.204], [6.555, 3.83, 5.255], [3.039, 2.666, 4.84], [1.344, 1.097, 5.002], [6.57, 2.007, 0.158], [0.958, 2.366, 7.879], [5.787, 4.091, 8.785], [0.065, 4.495, 1.339], [8.148, 5.037, 1.396], [1.877, 1.33, 8.165], [4.649, 5.807, 7.929], [1.076, 6.449, 0.184], [0.229, 5.807, 4.599], [2.863, 4.065, 7.754], [5.352, 2.037, 3.751], [6.922, 3.182, 8.847], [8.986, 2.168, 8.247], [2.03, 6.423, 8.142], [6.672, 6.524, 0.075], [0.253, 3.188, 1.835], [4.653, 3.28, 0.067], [7.398, 0.869, 0.251], [1.028, 9.046, 0.378], [5.258, 2.026, 0.554]], "N": [[6.078, 5.199, 2.697], [3.817, 8.475, 9.16], [3.763, 6.463, 1.971], [2.6, 4.649, 3.434], [7.698, 1.231, 5.817], [4.493, 6.137, 4.771], [5.098, 7.015, 7.273], [6.42, 7.818, 0.059], [0.133, 0.261, 2.685], [2.688, 7.805, 3.658], [3.104, 8.238, 6.236], [4.033, 3.978, 1.155], [5.569, 0.351, 7.361], [1.508, 2.646, 1.728], [7.016, 6.692, 5.086], [2.97, 0.481, 2.063], [0.773, 9.255, 5.294], [7.202, 0.838, 2.951], [5.04, 9.053, 2.013], [5.442, 8.888, 4.779], [0.087, 6.559, 3.564], [7.556, 7.834, 2.495]], "Si": [[4.065, 0.662, 0.643], [8.496, 9.053, 5.665], [5.967, 0.928, 5.9], [4.245, 0.5, 3.522], [2.648, 8.136, 7.879], [1.845, 7.948, 5.135], [4.586, 7.575, 5.738], [9.306, 7.801, 2.5], [1.402, 0.942, 1.695], [4.9, 5.399, 1.479], [3.09, 8.021, 1.862], [6.693, 8.922, 1.468], [2.469, 4.128, 1.74], [7.075, 8.24, 4.134], [6.012, 5.461, 4.403], [3.282, 6.183, 3.593], [5.307, 8.383, 8.25]]}}, "notes_on_the_results": {"known_limit": "A later test found that the cells of amorphous C₆₁N₂₂Si₁₇ at 3.055 g/cm³ (a packing of 94) have partly unmixed. On average, C is 88% of the atoms in a cell's richer half and 31% in the other, where a random mix would give about 69% and 53%. The means over the cells may therefore depend on their size, and needn't be a uniform film's. "}, "run_times": ["melt and quenches on learned NEPs in LAMMPS, and an anneal on PET-MAD-S 1.6, 6 runs (100 atoms): 5,034 to 5,459 s each on 4 vCPUs (AMD EPYC).", "r²SCAN+rVV10 relaxation in VASP, 4 runs (100 atoms): 281 to 449 s each on 16 vCPUs (AMD EPYC, Intel Xeon).", "r²SCAN response to a field in VASP, 2 runs (100 atoms): 1,363 to 1,969 s each on 16 vCPUs (AMD EPYC).", "r²SCAN+rVV10 force constants in VASP (100 atoms): 481 s on 16 vCPUs (AMD EPYC).", "r²SCAN+rVV10 elastic constants in VASP, 4 runs (100 atoms): 570 to 691 s each on 16 vCPUs (AMD EPYC).", "HSE06 levels in VASP, 2 runs (100 atoms): 55 to 97 s each on 16 vCPUs (AMD EPYC, Intel Xeon).", "r²SCAN optical spectrum in VASP, 2 runs (100 atoms): 278 to 356 s each on 16 vCPUs (AMD EPYC).", "r²SCAN+rVV10 force constants in VASP, with no result: 358 s on 16 vCPUs (AMD EPYC)."]}